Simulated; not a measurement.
{"formula": "YPdAs2", "space_group": "I4/mmm", "property": "electric field gradients and quadrupole couplings", "method": {"name": "r²SCAN", "program": "dft", "known_error": "In our tests on 74 crystals, 83 quadrupole couplings of various elements lay typically 10% from the measured ones, and within 25% four times in five, though small ones can be far off."}, "notes": ["The gradients are for atoms at rest. Vzz is the tensor's principal value of largest size. A coupling is the size of eQVzz/h, for the isotope's tabulated quadrupole moment Q (Stone, IAEA, INDC(NDS)-0833, 2021). A site's number counts its element's sites in the structure's order."], "caution": "Some of these results are doubtful; see the notes after them.", "structure": {"cell": {"a": 4.059, "c": 19.134}, "sites": [["Y", "4e", 0, 0, 0.1147], ["Pd", "4d", 0, 0.5, 0.25], ["As", "4c", 0, 0.5, 0], ["As", "4e", 0, 0, 0.331]], "relaxed_in": "r²SCAN", "starting_structure": "a calculated one from the Alexandria database"}, "values": {"sites": {"Y": {"Vzz_1e21_V_per_m2": -0.36, "asymmetry": 0.0}, "Pd": {"Vzz_1e21_V_per_m2": null}, "As1": {"Vzz_1e21_V_per_m2": -26.1, "asymmetry": 0.48, "Vzz_axis": "along c", "isotope": "75As", "quadrupole_coupling_size_MHz": 196, "highest_NQR_line_MHz": 102}, "As2": {"Vzz_1e21_V_per_m2": 5.23, "asymmetry": 0.0, "Vzz_axis": "along c", "isotope": "75As", "quadrupole_coupling_size_MHz": 39.4, "highest_NQR_line_MHz": 19.7}}}, "ground_state": {"method": "r²SCAN", "program": "dft", "energy_above_hull_meV_per_atom": 144, "magnetic_order": "none"}, "notes_on_the_results": {"notes": ["In 10²¹ V/m², Vzz comes out as +5.09 (asymmetry 0.00) at Pd. That isn't given as a value, since it's what is left of large parts that cancel, on which our codes have disagreed.", "By Löwdin's projections, As1's p orbital along the axis of Vzz holds 1.42 electrons, and the two across it 1.04 each on average; As2's p orbital along the axis of Vzz holds 1.19 electrons, and the two across it 1.28 each on average. These counts move charge from anions to cations, so they compare only between sites with like neighbours, and to about 0.03 electron. In our tests such counts followed large changes of a gradient, but not always those of about 10%.", "At Y, a coarser mesh of k-points may change the gradient by up to a quarter, or by 0.04 × 10²¹ V/m² where it is small."]}, "run_times": {"this_property": ["r²SCAN single point with electric field gradients, 2 runs (8 atoms): 5 s (1,600 k-points) and 8 s (2,352 k-points) on 16 vCPUs (AMD EPYC).", "r²SCAN single point (8 atoms, 576 k-points): 11 s on 4 vCPUs (AMD EPYC).", "Together these used 4.2 vCPU-minutes."]}}